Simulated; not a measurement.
{"formula": "SrMgSbBr", "space_group": "R-3m", "property": "spin–orbit splittings at the band edges", "method": {"name": "r²SCAN with spin–orbit coupling", "program": "dft", "known_error": "In our tests on 11 semiconductors with no atom heavier than tellurium, r²SCAN's split-off energies were typically 5% under the measured ones (in Carrier and Wei, arXiv:cond-mat/0403409), while its gaps are usually too narrow, and its spin splittings have had only one test against measurement (Sakano et al., arXiv:1205.3005)."}, "notes": ["The bands, and so the gap, were made self-consistent with spin–orbit coupling, with no atom moved.", "The crystal has an inversion, which with time reversal keeps every level twofold, so no band's spins are split.", "Coordinates of k are in the reciprocal axes of the conventional cell.", "The remaining notes are on the crystal's structure and ground state.", "The gap in r²SCAN+rVV10 is typically 20 to 30% too narrow, by our tests.", "With spin–orbit coupling a gap in r²SCAN+rVV10 is usually too narrow, so it needn't be nearer the real one than the gap without."], "structure": {"cell": {"a": 4.716, "c": 39.53}, "sites": [["Sr", "6c", 0, 0, 0.0995], ["Mg", "6c", 0, 0, 0.3081], ["Sb", "6c", 0, 0, 0.3813], ["Br", "6c", 0, 0, 0.1987]], "relaxed_in": "r²SCAN+rVV10", "starting_structure": "a calculated one from the Alexandria database"}, "values": {"r²SCAN_gap_without_the_coupling_eV": 1.87, "r²SCAN_gap_with_the_coupling_eV": 1.68, "valence_top_at": "Γ", "conduction_bottom_at": "zone-boundary point k = (0, 0.5, 1)", "valence_spin_splitting_meV": 0, "valence_spin_splitting_coefficient_α_eV_Å": 0, "conduction_spin_splitting_meV": 0, "conduction_spin_splitting_coefficient_α_eV_Å": 0}, "ground_state": {"method": "r²SCAN+rVV10", "program": "dft", "energy_above_hull_meV_per_atom": 23, "magnetic_order": "none"}, "notes_on_the_results": {"notes": ["Without the coupling, neither edge is a threefold level that lies clear of the other bands, so no split-off energy is given."]}, "run_times": {"this_property": ["r²SCAN single point, 2 runs (8 atoms): 7 s (49 k-points) and 11 s (169 k-points) on 4 vCPUs (Intel Xeon).", "r²SCAN single point with band energies, 2 runs (8 atoms, 49 k-points): 11 s (bands at 19 k-points) and 21 s (bands at 49 k-points) on 4 vCPUs (Intel Xeon).", "r²SCAN+SOC single point with band energies (8 atoms, 49 k-points, with a search for the band edges over many further k-points): 10 s on 16 vCPUs (Intel Xeon).", "Together these used 6.0 vCPU-minutes."]}}